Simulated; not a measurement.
{"formula": "Sb2S3", "space_group": "Pnma", "property": "relaxed structure and ground state", "method": {"name": "vdW-DF2", "program": "VASP 6.6.1", "in_general": "The crystal is relaxed with density functional theory in VASP, a plane-wave PAW code, using vdW-DF2, a nonlocal van der Waals functional, with spin. DFT starts from a learned potential's guess (PET-MAD or PET-OMat) where that lies near the starting structure, and from the starting structure too where the guess goes far. A few collinear magnetic orders are tried wherever a moment survives, and the relaxation keeps the starting symmetry unless such an order lowers it. All this is at 0 K, for perfectly ordered crystals, without zero-point energy, spin–orbit coupling or a Hubbard U. VASP gives the energies, forces and stresses, and our own optimiser moves the atoms and the cell, with the stress corrected for the finite cutoff."}, "structure": {"cell": {"a": 12.108, "b": 4.009, "c": 11.822}, "sites": [["Sb", "4c", 0.0364, 0.25, 0.1731], ["Sb", "4c", 0.3578, 0.25, 0.9629], ["S", "4c", 0.0499, 0.25, 0.6214], ["S", "4c", 0.2031, 0.25, 0.3117], ["S", "4c", 0.3759, 0.25, 0.5619]], "relaxed_in": "vdW-DF2", "starting_structure": "a measured one from the Crystallography Open Database", "before_relaxation": {"space_group": "Pnma", "cell": {"a": 11.314, "b": 3.837, "c": 11.234}, "sites": [["Sb", "4c", 0.0294, 0.25, 0.174], ["Sb", "4c", 0.3506, 0.25, 0.964], ["S", "4c", 0.0498, 0.25, 0.623], ["S", "4c", 0.2078, 0.25, 0.3081], ["S", "4c", 0.3751, 0.25, 0.5612]]}}, "values": {"volume_Å3_per_atom": 28.69, "density_g_per_cm3": 3.93, "formation_energy_eV_per_atom": -0.317, "band_gap_eV": 1.27, "least_direct_gap_eV": 1.3, "magnetic_order": "none"}, "measured": ["Measured at 293 K: a = 11.314 Å, b = 3.837 Å and c = 11.234 Å (Kyono et al., Physics and Chemistry of Minerals, 2002; COD 9007051). The relaxed volume is 17.7% larger. In the measured cell, the relaxed fractional coordinates put every atom within 0.09 Å of its measured place."], "notes_on_the_results": {"notes": ["Relaxed Sb₂S₃: space group Pnma, 20 atoms in the primitive cell, 28.69 Å³ per atom, 3.93 g/cm³", "Neighbours: Sb1 has 6 S (3 at 2.60 to 2.62 and 3 at 3.32 to 3.39 Å) [SbS₃ trigonal pyramid; 1 more S at 4.04 Å]. Sb2 has 5 S (1 at 2.53, 2 at 2.78 and 2 at 2.96 Å). S1 has 5 Sb (1 at 2.53, 2 at 2.96 and 2 at 3.32 Å). S2 has 3 Sb (1 at 2.60 and 2 at 2.78 Å). S3 has 2 Sb at 2.62 Å (100° apart).", "The strongest bonds, judged by their lengths, form chains, and the shortest contact between those is Sb–S at 3.39 Å.", "DFT ends in this structure both from the starting structure and from a learned potential's guess.", "Formation energy: −0.317 eV per atom, from rhombohedral Sb (space group R-3m) and orthorhombic S₈ (space group Fddd).", "Magnetism: no moments survive from a start with parallel spins.", "Band gap (vdW-DF2): 1.27 eV, indirect, from a point near k = (0.45, 0, 0.13) to a point near k = (0, 0, 0.37). At their nearest, the two edges' k-points lie 0.27 Å⁻¹ apart. The least direct gap is 1.30 eV, at a point near k = (0, 0, 0.37). Here k is in the reciprocal axes of the conventional cell."]}, "run_times": {"this_calculation": ["VASP, vdW-DF2 single point, 2 runs (20 atoms, 12 k-points, spin-polarised, light settings): 2.3 to 2.7 min each on 32 vCPUs (AMD EPYC).", "The learned potential PET-OMat, finite-difference Hessian to precondition DFT's relaxation, 4 runs (20 atoms): 9 to 11 s each on 4 vCPUs (AMD EPYC), summing to 41 s.", "VASP, vdW-DF2 relaxation, 4 runs (20 atoms): from 3.0 min (6 k-points, 5 steps) to 9.8 min (40 k-points, 5 steps) on 32 vCPUs, summing to 27 min.", "VASP, vdW-DF2 single point with band energies (20 atoms, 20 k-points, bands at 114 k-points): 8.5 min on 32 vCPUs (AMD EPYC).", "Together these used 22 vCPU-hours."]}}